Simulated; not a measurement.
{"formula": "CrMnCo2", "space_group": "P4/mmm", "property": "orbital make-up of the electronic states", "method": {"name": "r²SCAN, with Löwdin's projections of the states", "program": "our DFT code", "known_error": "In our tests on 61 crystals, our DFT code and VASP agreed within 0.05 eV on a centre and 1 point on a share nine times in ten, but another choice of orbitals often changes a share by 10 to 60% of itself, and typically moves a centre by 0.1 eV, or by 0.3 for an early metal's d and 0.7 for a metal's p."}, "notes": ["Our DFT code projects the states on free atoms' orbitals, made orthogonal by Löwdin's method, and our own script averages over energy, so counts and shares are approximate.", "A shell's centre is the mean energy of the middle 80% of its filled states, over all its element's atoms, and its marks are the means around their 10% and 90% points. Its count includes its share of the bonds, so a formally empty shell has one too.", "Energies are from the Fermi level, and states are counted down to −12 eV, or −17 for Cr 3d. A shell may have gaps between its marks, so its centre is a mean and needn't be a level. Weight in a distant band can pull a mark far out, and the centre too.", "Densities of states are of both spins, and are converged to about 5%, except beside narrow peaks and in dips. Those at the Fermi level are averaged over about 0.1 eV, so beside a steep edge they take in its tail.", "The rest of the states lies in shells that aren't named, such as most elements' outer s, or in no orbital, as between the atoms. Most metals' empty p shells aren't projected on, so their neighbours' counts and shares take in part of that weight.", "The remaining notes are on the crystal's structure and ground state.", "r²SCAN puts the magnetic metals Cr, Fe and Co too low in energy beside many of their compounds, so one that has been made can seem unstable, most of all where that element is among its competing phases.", "r²SCAN can give a metal moments that are too large, or that the real one lacks, and can choose the wrong order."], "structure": {"cell": {"a": 3.524, "c": 3.847}, "sites": [["Cr", "1a", 0, 0, 0], ["Mn", "1c", 0.5, 0.5, 0], ["Co", "2e", 0, 0.5, 0.5]], "relaxed_in": "r²SCAN", "starting_structure": "a calculated one from the Alexandria database"}, "values": {"filled_shells": {"Cr 3d": {"electrons_per_atom": 5.0, "centre_eV": -2.52, "lower_mark_eV": -4.4, "upper_mark_eV": -0.7}, "Mn 3d": {"electrons_per_atom": 5.8, "centre_eV": -2.68, "lower_mark_eV": -4.4, "upper_mark_eV": -1.0}, "Co 3d": {"electrons_per_atom": 7.8, "centre_eV": -2.39, "lower_mark_eV": -4.2, "upper_mark_eV": -0.7}}, "states_at_the_fermi_level_per_eV_per_atom": 0.67, "mean_states_per_eV_per_atom_in_ranges_from_the_fermi_level": {"−1.5 to 0 eV": 1.23, "−0.3 to 0 eV": 0.73, "0 to 0.3 eV": 0.68, "0 to 1.5 eV": 0.69}, "shares_at_the_fermi_level_percent": {"Co 3d": 62, "Cr 3d": 15, "Mn 3d": 11, "the rest": 12}, "states_at_the_fermi_level_per_eV_per_atom_of_its_element": {"Cr 3d": 0.4, "Mn 3d": 0.3, "Co 3d": 0.83}}, "ground_state": {"method": "r²SCAN", "program": "our DFT code", "energy_above_hull_meV_per_atom": 140, "magnetic_order": "ferrimagnetic"}, "notes_on_the_results": {"notes": ["Within 1.5 eV of the Fermi level the density of states, per eV and atom and averaged over about 0.1 eV, is highest (1.60) at −0.90 eV. Within 1.5 eV of the Fermi level it is lowest (0.35) at +0.65 eV."]}, "run_times": {"this_property": ["Our DFT code, r²SCAN single point with density of states (4 atoms, 900 k-points, 6,137-point k-mesh for the density of states, spin-polarised): 51 s on 4 vCPUs (AMD EPYC)."]}}